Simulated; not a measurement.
{"formula": "Y3ScO6", "space_group": "R-3", "property": "infrared spectrum", "method": {"name": "r²SCAN, from the harmonic vibrations at Γ and the Born charges", "program": "dft", "known_error": "In our tests of r²SCAN on 200 measured infrared and Raman lines of 41 crystals, half of the frequencies were within 1.6% and nine in ten within 7%, soft ones worst, but no intensity was compared with a measurement."}, "notes": ["By symmetry, the optical modes are 9Ag + 9Eg, seen in Raman spectra alone; and 10Au + 10Eu, seen in infrared spectra alone.", "The lines are at their harmonic, transverse frequencies. Stability away from Γ wasn't calculated. Only some are described one by one, mostly the strongest. Intensities are areas, averaged over directions and for a mole of the formula as it's written. A relative one has the largest as 100, and is null where symmetry forbids the line. Brackets give the direction of the field that is absorbed. Only the main shares of the kinetic energy are given. A line with no motion named may still stretch bonds.", "The remaining notes are on the crystal's structure and ground state.", "The gap in r²SCAN is typically 20 to 30% too narrow, by our tests."], "structure": {"cell": {"a": 9.444, "c": 10.956}, "sites": [["Y", "18f", 0.0412, 0.267, 0.2058], ["Sc", "3a", 0, 0, 0], ["Sc", "3b", 0, 0, 0.5], ["O", "18f", 0.0277, 0.1856, 0.8797], ["O", "18f", 0.0274, 0.2092, 0.4033]], "relaxed_in": "r²SCAN", "starting_structure": "a calculated one from the Materials Cloud three-dimensional crystals database, as copied in the data set Massive Atomic Diversity"}, "values": {"infrared_active_lines": 20, "strongest_line_cm-1": 336, "its_intensity_km_per_mol": 2004, "total_intensity_km_per_mol": 9068, "highest_polar_longitudinal_frequency_cm-1": 652, "lines": [{"frequency_cm-1": 108, "symmetry": "Eu (⊥ c)", "relative_intensity": 0, "raman_active": false, "kinetic_energy": "Y 74%, O 18%"}, {"frequency_cm-1": 276, "symmetry": "Eu (⊥ c)", "relative_intensity": 32, "raman_active": false, "kinetic_energy": "O 52%, Y 25%, Sc 23%", "motion": "stretches Y–O"}, {"frequency_cm-1": 282, "symmetry": "Au (∥ c)", "relative_intensity": 27, "raman_active": false, "kinetic_energy": "O 65%, Y 33%"}, {"frequency_cm-1": 313, "symmetry": "Eu (⊥ c)", "relative_intensity": 65, "raman_active": false, "kinetic_energy": "O 70%, Y 21%"}, {"frequency_cm-1": 336, "symmetry": "Eu (⊥ c)", "relative_intensity": 100, "raman_active": false, "kinetic_energy": "O 47%, Sc 42%", "motion": "stretches Sc–O and Y–O"}, {"frequency_cm-1": 355, "symmetry": "Au (∥ c)", "relative_intensity": 49, "raman_active": false, "kinetic_energy": "O 89%", "motion": "stretches Y–O"}, {"frequency_cm-1": 375, "symmetry": "Eu (⊥ c)", "relative_intensity": 12, "raman_active": false, "kinetic_energy": "O 81%"}, {"frequency_cm-1": 399, "symmetry": "Au (∥ c)", "relative_intensity": 46, "raman_active": false, "kinetic_energy": "O 76%", "motion": "stretches Sc–O and Y–O"}, {"frequency_cm-1": 403, "symmetry": "Eu (⊥ c)", "relative_intensity": 74, "raman_active": false, "kinetic_energy": "O 77%, Sc 20%", "motion": "stretches Y–O"}, {"frequency_cm-1": 636, "symmetry": "Ag", "relative_intensity": null, "raman_active": true, "kinetic_energy": "O 99%"}], "all_absorbing_lines_cm-1": [108, 127, 170, 191, 240, 276, 282, 283, 313, 336, 336, 355, 361, 375, 399, 403, 464, 473, 549, 577], "their_relative_intensities": [0, 0, 1, 0, 1, 32, 27, 8, 65, 3, 100, 49, 7, 12, 46, 74, 5, 10, 7, 5]}, "ground_state": {"method": "r²SCAN", "program": "dft", "energy_above_hull_meV_per_atom": 0, "magnetic_order": "none"}, "notes_on_the_results": {"notes": ["The Born charges, as means over directions and each element's atoms, are 3.64 for Y, 3.79 for Sc and −2.45 for O."]}, "run_times": {"this_property": ["r²SCAN DFPT Γ-point phonons, permittivity and Born charges with their ground state (20 atoms, 54 k-points): 4.2 min on 16 vCPUs (AMD EPYC)."]}}